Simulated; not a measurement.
{"formula": "RbFe2F6", "space_group": "Pnma", "property": "effective masses", "method": {"name": "r²SCAN+U without spin–orbit coupling or phonons, as the bare bands' conductivity masses, averaged over each edge's carriers at 300 K", "program": "The DFT code and BoltzTraP2 26.3.1"}, "notes": ["A carrier's mass is the harmonic mean over directions.", "The distance to the next band is the least at one k-point, among the states within 0.1 eV of the edge.", "The moments are held in their order, which a real crystal may have lost at 300 K. Another order, even of nearly the same energy, can halve or double a heavy mass.", "Values are capped at 50 mₑ. A heavier mass is only rough, and the interpolation's noise can make it far too light.", "These masses can depend strongly on the U, and with the same U two codes differed by a quarter in one of our tests. Real carriers in such a crystal may hop as small polarons, which are left out.", "Coordinates of k are in the reciprocal axes of the conventional cell.", "The remaining notes are on the crystal's structure and ground state.", "In our tests on five chlorides and bromides, the gap in r²SCAN with a U was up to 1.5 eV too narrow. We have tested no fluoride, whose gap may be several eV too narrow.", "r²SCAN+U can choose the wrong magnetic order, or give one to a crystal that really has none."], "caution": "Some of these results are doubtful; see the notes after them.", "structure": {"cell": {"a": 6.973, "b": 7.469, "c": 10.166}, "sites": [["Rb", "4c", 0.0061, 0.25, 0.3786], ["Fe", "4a", 0, 0, 0], ["Fe", "4c", 0.2005, 0.25, 0.7299], ["F", "4c", 0.0682, 0.25, 0.0343], ["F", "4c", 0.4309, 0.25, 0.8404], ["F", "8d", 0.1212, 0.0094, 0.8302], ["F", "8d", 0.2429, 0.5644, 0.0776]], "relaxed_in": "r²SCAN+U (U = 2.5 eV on Fe)", "starting_structure": "a measured one from the Crystallography Open Database"}, "values": {"electron_mass_mₑ": "over 50", "electron_masses_by_direction_mₑ": {"along b": "over 50", "along c": "over 50", "along a": "over 50"}, "electron_density_of_states_mass_mₑ": 38, "effective_density_of_conduction_states_at_300_K_per_cm3": 6e+21, "conduction_bottom_at": "zone-boundary point k = (0, 0.5, 0.5)", "distance_to_the_next_conduction_band_of_its_spin_eV": 0.0, "hole_mass_mₑ": "over 50", "hole_masses_by_direction_mₑ": {"along a": "over 50", "along c": "over 50", "along b": "over 50"}, "hole_density_of_states_mass_mₑ": 32, "effective_density_of_valence_states_at_300_K_per_cm3": 4.6e+21, "valence_top_at": "zone-boundary point k = (0, 0.5, 0.5)", "distance_to_the_next_valence_band_of_its_spin_eV": 0.0}, "ground_state": {"method": "r²SCAN+U", "program": "dft", "energy_above_hull_meV_per_atom": 0, "magnetic_order": "antiferromagnetic"}, "notes_on_the_results": {"notes": ["Electrons, whose edge lies at the zone-boundary point k = (0, 0.5, 0.5): 130 mₑ along b, 1400 along c and 4100 along a, with a harmonic mean of 340. Their density-of-states mass, with all bands and valleys, is 38.4 mₑ. At the edge's own wavevector, the next band of its spin lies 0.01 eV higher. Among the states within 0.1 eV of the edge, that vertical distance falls to zero.", "Holes, whose edge lies at the zone-boundary point k = (0, 0.5, 0.5): 300 mₑ along a, 380 along c and 710 along b, with a harmonic mean of 400. Their density-of-states mass, with all bands and valleys, is 32.4 mₑ. At the edge's own wavevector, the next band of its spin lies 0.02 eV lower. Among the states within 0.1 eV of the edge, that vertical distance falls to zero.", "The gap of these bands, 0.89 eV, is well under HSE06's, 1.49, but HSE06 can overstate the gaps of such compounds, so either may be the nearer.", "A check of the slopes at some points suggests that the interpolation makes the holes about 8% too heavy."], "on_the_method": {"known_error": "We have no test on magnets or on bands as narrow as its electrons' and holes', whose masses depend strongly on the functional and the U, and whose real carriers often hop as small polarons."}}, "run_times": {"this_property": ["r²SCAN+U single point with band energies, 5 runs (36 atoms, 72 k-points, spin-polarised): from 57 s (bands at 1 k-point) to 6.4 min (bands at 320 k-points) on 16 vCPUs (AMD EPYC), summing to 16 min.", "BoltzTraP2, band interpolation and Boltzmann transport (36 atoms, 16 bands, 33 irreducible k-points): 4 s on 4 vCPUs (AMD EPYC).", "Together these used 4.2 vCPU-hours."]}}